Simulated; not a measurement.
{"formula": "Ta5VRu6", "space_group": "Immm", "property": "magnetic ground state among collinear orders", "method": {"name": "r²SCAN", "program": "dft", "known_error": "On metals of V to Ni other than oxides and halides in our tests, it told rightly whether a magnet has a net moment or is an antiferromagnet in 82 of 96, made strong magnets' net moments 14% too large on average, and gave moments to 13 of 22 that have no magnetic order. Its competing phases and elements may have used any of our builds. Put on one zero, their energies agreed within 0.13 meV per atom in nine of ten, but about one magnetic run in fifty ended in another state."}, "notes": ["The moments are spins alone, and a site's is that within a sphere whose radius is about 0.4 of its atom's shortest bond.", "The values with spin–orbit coupling rest on a further run, with no atom moved and the spins started along c. All the others leave it out.", "Plain r²SCAN's moments in the antiferromagnetic metals that we tested were about right where the measured ones are large, but 1 to 2 μB too high where those are about 2 μB or less. Plain r²SCAN also gives moments, small or large, to many metals that have no magnetic order."], "caution": "Some of these results are doubtful; see the notes after them.", "structure": {"cell": {"a": 4.302, "b": 6.821, "c": 12.652}, "sites": [["Ta", "2a", 0, 0, 0], ["Ta", "4i", 0, 0, 0.3575], ["Ta", "4j", 0.5, 0, 0.1807], ["V", "2d", 0.5, 0, 0.5], ["Ru", "4h", 0, 0.2805, 0.5], ["Ru", "8l", 0, 0.2329, 0.1668]], "relaxed_in": "r²SCAN", "starting_structure": "a calculated one from the Alexandria database"}, "values": {"magnetic_order": "antiferromagnetic", "kind_of_order_is_decided_in_this_method": true, "net_moment_μB_per_formula_unit": 0.0, "site_moments_μB": {"V": [1.28, -1.28]}, "with_spin_orbit": {"sizes_of_spin_moments_μB": {"V": 1.31}}, "without_it_on_the_same_k_points": {"sizes_of_spin_moments_μB": {"V": 1.29}}, "list_of_orders": [{"order": "the ground state's order (spins opposed in all of the V–V pairs at 4.31 Å, none at 6.81 Å and half at 7.50 Å)", "energy_meV_per_magnetic_atom": -28}, {"order": "spins opposed in all of the V–V pairs at 4.31 Å, all at 6.81 Å and half at 7.50 Å", "energy_meV_per_magnetic_atom": -25}, {"order": "parallel spins", "energy_meV_per_magnetic_atom": 0}, {"order": "spins opposed in none of the V–V pairs at 4.31 Å, all at 6.81 Å and half at 7.50 Å (0.8 μB on V)", "energy_meV_per_magnetic_atom": 7.8}]}, "ground_state": {"method": "r²SCAN", "program": "dft", "energy_above_hull_meV_per_atom": 28}, "notes_on_the_results": {"notes": ["By their coarse meshes of k-points, the list's energies can be several meV off.", "Spins are opposed in all of the V–V pairs at 4.30 Å. The spins form alternating (101) layers, 4.1 Å apart.", "This is the lowest state found from six collinear starts. The list's distances and energies, per V, are from rougher runs with fewer k-points, on the structure relaxed from parallel spins. With the two compared states relaxed and with the full k-points, this state lies 31 meV per V below parallel spins. The list leaves out further states, from +18.1 up."]}}